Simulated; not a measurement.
{"formula": "Sr5Ca24", "space_group": "I-43m", "property": "relaxed structure and formation energy", "method": {"name": "r²SCAN", "program": "dft", "known_error": "On alloys and other crystals with few anions or none in our tests, it missed measured formation enthalpies by 0.05 eV per atom and volumes by 1.5% on average. Its competing phases and elements may have used any of our builds. Put on one zero, their energies agreed within 0.13 meV per atom in nine of ten, but about one magnetic run in fifty ended in another state."}, "notes": ["A learned potential took the relaxation's first steps, and DFT finished it. No distortion of lower symmetry was looked for, except any that an order of spins or orbitals brings, so the crystal may be unstable against one.", "The hull is built from a list of measured and predicted phases of these elements, in the same method. Most of those were relaxed by a learned potential and then loosely by DFT, which in a few left the potential's cell as it was.", "The states at the Fermi level are averaged over about 0.1 eV.", "A label such as Sr1 counts that element's sites, in the structure's order.", "The formation energy is relative to fcc Sr (ferromagnetic in r²SCAN, unlike the real metal; the moments lower that metal by about 8 meV per Sr atom) and fcc Ca.", "Our list of phases has no other structure of this formula, so none was compared."], "values": {"formation_energy_eV_per_atom": 0.034, "energy_above_hull_meV_per_atom": 37, "cohesive_energy_eV_per_atom": 2.0, "band_gap_eV": 0.0, "states_at_fermi_level_per_eV_per_atom": 1.23, "unenhanced_sommerfeld_coefficient_mJ_per_K2_per_mol_of_atoms": 2.9, "density_g_per_cm3": 1.75, "volume_Å3_per_atom": 45.9, "magnetic_order": "none", "dimensions_of_bonding": 3, "is_polar": false, "nearest_neighbours_Å": {"Ca–Ca": 3.66, "Sr–Ca": 3.92}, "neighbours": {"Sr1": "12 Ca at 4.36 Å and 4 Sr at 4.40 Å", "Sr2": "12 Ca (3 at 3.92, 6 at 4.28 and 3 at 4.39 Å) and 1 Sr at 4.40 Å", "Ca1": "8 Ca at 3.66 to 4.05 Å and 4 Sr (2 at 4.28, 1 at 4.36 and 1 at 4.39 Å) [distorted icosahedron]", "Ca2": "11 Ca at 3.66 to 4.20 Å and 1 Sr at 3.92 Å"}, "lowest_mixture_of_other_formulas": [{"formula": "Ca", "share_of_atoms": 0.741}, {"formula": "Sr2Ca", "space_group": "P-3m1", "share_of_atoms": 0.259, "formation_energy_eV_per_atom": -0.01, "structure_is_from": "our own calculations"}], "energy_above_that_mixture_meV_per_atom": 37}, "structure": {"cell": {"a": 13.859}, "sites": [["Sr", "2a", 0, 0, 0], ["Sr", "8c", 0.1834, 0.1834, 0.1834], ["Ca", "24g", 0.0938, 0.0938, 0.715], ["Ca", "24g", 0.1373, 0.1373, 0.4584]], "relaxed_in": "r²SCAN", "before_relaxation": {"source": "a calculated one from the Alexandria database", "space_group": "I-43m", "cell": {"a": 13.735}, "sites": [["Sr", "2a", 0, 0, 0], ["Sr", "8c", 0.1833, 0.1833, 0.1833], ["Ca", "24g", 0.0939, 0.0939, 0.7149], ["Ca", "24g", 0.1371, 0.1371, 0.4581]]}}, "notes_on_the_results": {"notes": ["No moments survive from a start with parallel spins."]}, "run_times": {"relaxation_and_ground_state": ["The learned potential PET-MAD, first guess at the structure, which DFT may not use (29 atoms): 20 s on 4 vCPUs (AMD EPYC).", "r²SCAN single point, 2 runs (29 atoms): 45 s (32 k-points, light settings) and 2.1 min (2×2×2 k-mesh, spin-polarised) on 4 vCPUs (Intel Xeon).", "r²SCAN single point (29 atoms, 32 k-points, spin-polarised, light settings): 2.1 min on 16 vCPUs (Intel Xeon).", "r²SCAN relaxation, 2 runs (29 atoms): 28 s (3×3×3 k-mesh, 5 steps) and 34 s (4×4×4 k-mesh, 2 steps) on 16 vCPUs (Intel Xeon).", "r²SCAN single point with band energies (29 atoms, 32 k-points, bands at 19 k-points): 60 s on 16 vCPUs (Intel Xeon).", "Together these used 79 vCPU-minutes."]}}